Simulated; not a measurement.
{"formula": "Tl2Cr2GeTe6", "space_group": "C2/m", "property": "band gap", "method": {"name": "HSE06, without phonons or spin–orbit coupling", "program": "dft", "known_error": "In our tests HSE06 left no gap in two magnets that are measured to have one of about 1 eV or more."}, "notes": ["The calculation keeps the crystal's symmetry, so it could miss a gap that needs orbitals or charges to order, or atoms to pair.", "The remaining notes are on the crystal's structure and ground state.", "r²SCAN+rVV10 can give a metal moments that are too large, or that the real one lacks, and can choose the wrong order."], "values": {"band_gap_eV": 0.0}, "structure": {"cell": {"a": 7.034, "b": 12.278, "c": 7.858, "beta": 107.35}, "sites": [["Tl", "4g", 0, 0.1599, 0], ["Cr", "4h", 0, 0.3295, 0.5], ["Ge", "2c", 0, 0, 0.5], ["Te", "4i", 0.2871, 0, 0.3057], ["Te", "8j", 0.2384, 0.1711, 0.6992]], "relaxed_in": "r²SCAN+rVV10", "starting_structure": "a calculated one from the Alexandria database"}, "ground_state": {"method": "r²SCAN+rVV10", "program": "dft", "energy_above_hull_meV_per_atom": 45, "band_gap_eV": 0.0, "band_gap_with_spin_orbit_eV": 0.0, "magnetic_order": "antiferromagnetic"}, "run_times": {"this_property": ["HSE06 single point with band energies, 2 runs (22 atoms, 24 k-points, bands at 12 k-points, spin-polarised): 68 s to 1.9 min each on 32 vCPUs.", "PBEsol+U single point, 6 runs (22 atoms, 4 k-points, spin-polarised): 13 to 22 s each on 4 vCPUs (Intel Xeon), summing to 1.8 min.", "PBEsol+U search for the lowest filling of the orbitals (22 atoms, 4 k-points, spin-polarised, light settings): 19 s on 4 vCPUs (Intel Xeon).", "Together these used 1.7 vCPU-hours."]}}